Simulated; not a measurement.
{"formula": "KTlCu2Cl6", "space_group": "R-3", "property": "effective masses", "method": {"name": "r²SCAN+rVV10 without spin–orbit coupling or phonons, as the bare bands' conductivity masses, averaged over each edge's carriers at 300 K", "program": "The DFT code and BoltzTraP2 26.3.1"}, "notes": ["A carrier's mass is the harmonic mean over directions.", "The distance to the next band is the least at one k-point, among the states within 0.1 eV of the edge.", "Spin–orbit coupling on its heavy atoms can change the masses markedly.", "Spin–orbit coupling splits a degenerate valence top, and can make the holes' density-of-states mass lighter.", "Values are capped at 50 mₑ. A heavier mass is only rough, and the interpolation's noise can make it far too light.", "Coordinates of k are in the reciprocal axes of the conventional cell.", "The remaining notes are on the crystal's structure and ground state.", "r²SCAN binds monovalent Cu in halides too weakly against divalent Cu and the metal, by 0.3 to 0.5 eV for each Cu atom in our tests against measurement. So it makes the real CuCl, CuBr and CuI unstable, and halides with less Cu too stable.", "r²SCAN+rVV10 puts Cu's and Ag's filled d levels too high, so such a compound's gap is typically 1 to 2 eV too narrow, and can close."], "caution": "Some of these results are doubtful; see the notes after them.", "structure": {"cell": {"a": 6.877, "c": 19.529}, "sites": [["K", "3a", 0, 0, 0], ["Tl", "3b", 0, 0, 0.5], ["Cu", "6c", 0, 0, 0.2373], ["Cl", "18f", 0.0011, 0.3625, 0.91]], "relaxed_in": "r²SCAN+rVV10", "starting_structure": "a calculated one from the Alexandria database"}, "values": {"electron_mass_mₑ": 0.38, "electron_masses_by_direction_mₑ": {"in the ab plane": 0.27, "along c": 1.8}, "electron_density_of_states_mass_mₑ": 0.45, "effective_density_of_conduction_states_at_300_K_per_cm3": 7.5e+18, "conduction_bottom_at": "Γ", "distance_to_the_next_conduction_band_eV": 3.85, "hole_mass_mₑ": 5.9, "hole_masses_by_direction_mₑ": {"in the ab plane": 4.0, "along c": "over 50"}, "hole_density_of_states_mass_mₑ": 12, "effective_density_of_valence_states_at_300_K_per_cm3": 1.1e+21, "valence_top_at": "zone-boundary point k = (0, 0, 1.5)", "distance_to_the_next_valence_band_eV": 0.0}, "ground_state": {"method": "r²SCAN+rVV10", "program": "dft", "energy_above_hull_meV_per_atom": 118, "magnetic_order": "none"}, "notes_on_the_results": {"notes": ["Holes, whose edge lies at the zone-boundary point k = (0, 0, 1.5): 3.99 mₑ in the ab plane and 97 along c, with a harmonic mean of 5.87. Their density-of-states mass, with all bands and valleys, is 12.4 mₑ. Two bands meet at the edge, to within 5 meV.", "The gap of these bands, 0.32 eV, is well under HSE06's with spin–orbit coupling, 1.19, so a light band's mass is probably too light."], "on_the_method": {"known_error": "We have no test on bands as narrow as its holes', whose masses depend strongly on the functional, and whose real carriers often hop as small polarons."}}, "run_times": {"this_property": ["r²SCAN+rVV10 single point with band energies, 6 runs (10 atoms, 98 k-points): from 6 s (bands at 56 k-points) to 15 s (bands at 258 k-points) on 16 vCPUs, summing to 64 s.", "BoltzTraP2, band interpolation and Boltzmann transport (10 atoms, 5 bands, 535 irreducible k-points): 23 s on 4 vCPUs (AMD EPYC).", "Together these used 19 vCPU-minutes."]}}